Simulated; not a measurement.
{"formula": "BiSBr", "space_group": "Pnma", "property": "refractive index and optical absorption", "method": {"name": "r²SCAN with spin–orbit coupling, by independent particles, with the shift that would give HSE06's gap without the coupling, and without excitons, local fields or phonons", "program": "dft", "known_error": "In our tests it missed 15 measured gaps of compounds of Tl, Pb or Bi by 0.4 eV on average, mostly too low, and eight refractive indices were 4% too high."}, "notes": ["Each transition is smeared by 0.1 eV, which limits how well an onset is placed.", "Local fields would lower the index and the absorption most for light polarised perpendicular to its chains.", "The remaining notes are on the crystal's structure and ground state.", "Without spin–orbit coupling, the gap in r²SCAN+rVV10 of a compound of Pb, Bi or Po can be far wider than the real one, as it is in PbTe and Bi₂Te₃.", "With spin–orbit coupling a gap in r²SCAN+rVV10 is usually too narrow, so it needn't be nearer the real one than the gap without."], "structure": {"cell": {"a": 8.23, "b": 4.06, "c": 9.821}, "sites": [["Bi", "4c", 0.1366, 0.25, 0.132], ["S", "4c", 0.3344, 0.25, 0.4483], ["Br", "4c", 0.0106, 0.25, 0.6742]], "relaxed_in": "r²SCAN+rVV10", "starting_structure": "a calculated one from the Materials Project"}, "values": {"refractive_index_at_long_wavelengths": 2.9, "electronic_permittivity": 8.41, "refractive_index_at_589_nm": 3.39, "refractive_index_at_589_nm_by_polarisation": {"along a": 3.11, "along b": 3.63, "along c": 3.41}, "birefringence_at_long_wavelengths": 0.317, "birefringence_at_589_nm": 0.524, "abbe_number": null, "onset_of_direct_absorption_at_1_per_μm_eV": 2.19, "onset_above_band_gap_eV": 0.14, "onset_of_direct_absorption_at_10_per_μm_eV": 2.61, "direct_absorption_at_589_nm_per_μm": 0, "efficiency_of_an_ideal_solar_cell_0.5_μm_thick_by_direct_absorption_percent": 17.0}, "ground_state": {"method": "r²SCAN+rVV10", "program": "dft", "energy_above_hull_meV_per_atom": 0, "magnetic_order": "none"}, "notes_on_the_results": {"notes": ["Every transition is moved up by 0.45 eV, which without the coupling would make the least direct gap 2.82 eV, as in HSE06. The coupling narrows r²SCAN's least direct gap by 0.65 eV, to 1.72 eV, which the shift makes 2.17 eV. It narrows r²SCAN's band gap by 0.62 eV, and the same change turns the 2.67 eV in HSE06 into 2.06 eV.", "The polarisations' onsets lie close together: their spread, from where one reaches 1 per μm to where all do, is 0.08 eV.", "Up to 9 eV, the mean ε₂, smoothed, has peaks of 12 at 3.9 eV and 11 at 5.3 eV.", "The mean index rises by 0.5210 from 656 to 486 nm, for an Abbe number of 4.6, which doesn't count, since the crystal absorbs at or near those wavelengths.", "Sunlight (AM1.5G) offers 13.4 mA/cm² above the band gap of 2.06 eV, of which a film 500 nm thick on a mirror, with no reflection at its front, absorbs 10.6 by direct transitions. With only the radiative loss of a perfect absorber with that gap, a film's efficiency would be 17.0%.", "Without the coupling, by the same functional and shift, absorption would reach 1 per μm at 2.82 eV, which is 0.15 eV above its band gap of 2.67 eV; the spread between polarisations would be 0.26 eV; the index at 589 nm would be 3.05; the Abbe number would be 8.2; a film's efficiency would be 6.1%."]}, "run_times": {"this_property": ["r²SCAN single point, 2 runs (12 atoms): 8 s (36 k-points) and 13 s (126 k-points) on 4 vCPUs (AMD EPYC).", "r²SCAN single point with band energies (12 atoms, 36 k-points, bands at 69 k-points): 8 s on 16 vCPUs (AMD EPYC).", "r²SCAN single point with band energies, 2 runs (12 atoms, 36 k-points): 9 s (bands at 14 k-points) and 14 s (bands at 34 k-points) on 4 vCPUs (AMD EPYC).", "HSE06 single point with band energies (12 atoms, 32 k-points, bands at 5 k-points): 15 s on 16 vCPUs (AMD EPYC).", "r²SCAN+SOC single point with band energies (12 atoms, 36 k-points, with a search for the band edges over many further k-points): 12 s on 16 vCPUs (AMD EPYC).", "r²SCAN+SOC single point with independent-particle optics (12 atoms, 72 k-points, 1,944-point k-mesh for the optics, 118 empty bands): 19 min on 32 vCPUs (AMD EPYC).", "r²SCAN single point with independent-particle optics (12 atoms, 72 k-points, 1,944-point k-mesh for the optics, 59 empty bands): 1.9 min on 16 vCPUs (AMD EPYC).", "r²SCAN single point with independent-particle optics (12 atoms, 60 k-points, 59 empty bands): 7.3 min on 4 vCPUs (AMD EPYC).", "Together these used 11 vCPU-hours."]}}